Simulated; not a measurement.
{"formula": "La12Co6Al", "space_group": "Im-3", "property": "Bader charges", "method": {"name": "r²SCAN, with Bader's analysis of the density", "program": "our DFT code", "known_error": "In our tests on over 100 crystals, our DFT code's and VASP's mean charges of an element differed by 0.01 e in the median, and by about 0.3 e at most, in perchlorates, where our DFT code's match a calculation with all the electrons."}, "notes": ["A Bader charge is not an oxidation state: in a salt it's usually smaller, and in an alloy it also counts how the atoms share the space.", "Our own script averages the atoms' charges, and gives any maximum of the density on a bond between two like atoms of a non-metal or metalloid to those atoms.", "Electrons between the atoms, as in an electride, count as an atom's unless the density has a maximum there.", "The remaining notes are on the crystal's structure and ground state.", "r²SCAN puts the magnetic metals Cr, Fe and Co too low in energy beside many of their compounds, so one that has been made can seem unstable, most of all where that element is among its competing phases.", "r²SCAN can give a metal moments that are too large, or that the real one lacks, and can choose the wrong order."], "caution": "The crystal's structure or ground state is in some doubt; see the notes after the results.", "structure": {"cell": {"a": 10.159}, "sites": [["La", "24g", 0, 0.1904, 0.3084], ["Co", "12e", 0.1113, 0, 0.5], ["Al", "2a", 0, 0, 0]], "relaxed_in": "r²SCAN", "starting_structure": "a calculated one from the Alexandria database"}, "values": {"mean_charges_e": {"La": 0.85, "Co": -1.31, "Al": -1.71}, "mean_basin_volumes_Å3": {"La": 28.3, "Co": 22.4, "Al": 43.4}, "electrons_outside_the_atoms_per_formula_unit": 0.6}, "ground_state": {"method": "r²SCAN", "program": "our DFT code", "energy_above_hull_meV_per_atom": 71, "magnetic_order": "ferrimagnetic", "kind_of_order_is_decided_in_this_method": false}, "notes_on_the_results": {"notes": ["The density has maxima away from the nuclei, whose 0.60 electrons per formula unit belong to no atom.", "The remaining notes are on the crystal's structure and ground state.", "The magnetic order is undecided, since the lowest states are too close to rank with confidence.", "A non-collinear magnetic order, of which none was calculated, is likely to be lower."]}, "run_times": {"this_property": ["Our DFT code, r²SCAN single point with Bader charges (19 atoms, 6×6×6 k-mesh, spin-polarised): 2.4 min on 16 vCPUs (AMD EPYC)."]}}